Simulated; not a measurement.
{"formula": "LiF", "space_group": "Fm-3m", "property": "the elastic constants, and the bulk, shear and Young's moduli, in a hybrid", "method": {"name": "small strains in a hybrid, starting from the crystal as relaxed in HSEsol", "program": "dft", "run_in": "HSEsol", "as_run": ["The DFT code strained the relaxed crystal in HSEsol. Its stresses are corrected for a coarse k-mesh by runs of r²SCAN."], "in_general": "The crystal is strained slightly along each independent direction, in the hybrid that relaxed it and its own magnetic order. Each cell's atoms are relaxed on a coarse k-mesh, and r²SCAN's change of stress on a fine one corrects for that, except in a magnetic or correlated insulator, or where a strain nearly closes r²SCAN's gap. The moduli are Hill's means at 0 K. The DFT code relaxes the crystal and each strained cell's atoms, and gives the stresses. Our own scripts combine them and fit the constants."}, "notes": ["The DFT code strained the relaxed crystal in HSEsol. Its stresses are corrected for a coarse k-mesh by runs of r²SCAN."], "structure": {"cell": {"a": 3.964}, "sites": [["Li", "4a", 0, 0, 0], ["F", "4b", 0.5, 0.5, 0.5]], "relaxed_in": "HSEsol", "starting_structure": "a measured one from the Crystallography Open Database"}, "values": {"bulk_modulus_in_GPa": 79, "shear_modulus_in_GPa": 57, "Young's_modulus_in_GPa": 138}, "notes_on_the_results": {"notes": ["Elastic constants in GPa (atoms relaxed under strains of about 1%): C₁₁ = 138, C₁₂ = 48.7, C₄₄ = 67.6.", "A polycrystal, by Hill's mean: bulk modulus 78.5 GPa, shear modulus 57.3 GPa, Young's modulus 138 GPa, Poisson's ratio 0.21.", "Held at the hybrid's lattice and not its own, and with its atoms relaxed, r²SCAN gives a bulk modulus of 84.3 GPa and a shear modulus of 61.5 GPa."]}, "run_times": {"this_calculation": ["r²SCAN relaxation in a fixed cell for the elastic constants, 3 runs (2 atoms, 10×10×10 k-mesh, 1 step): 2 to 3 s each on 4 vCPUs (AMD EPYC), summing to 7 s.", "HSEsol relaxation in a fixed cell for the elastic constants, 2 runs (2 atoms, 6×6×6 k-mesh, 1 step): 2 s each on 16 vCPUs (AMD EPYC).", "r²SCAN single point for the elastic constants, 4 runs (2 atoms): from 1 s (6×6×6 k-mesh) to 2 s (10×10×10 k-mesh) on 4 vCPUs (AMD EPYC), summing to 6 s.", "Together these used 1.9 vCPU-minutes."]}}